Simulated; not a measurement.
{"fragment": "CH2CHCHCO", "formula": "C4H4O", "face": "RuAl(110)", "about": "Part of a network of reactions for the thermal atomic layer deposition of RuAl on itself. The slab was cut from the crystal at rev-vdW-DF2's lattice (a = 2.993 Å), and is 6.3 Å thick, with its lowest 50% of atoms held and Al and Ru outermost. In rev-vdW-DF2 its surface energy is 42% above that of the lowest face that was tried, (100), at chemical potentials midway between those of the film's equilibria with its two neighbouring solids. In rev-vdW-DF2's tests of this slab with Cl, CO and an adatom, a finer k-mesh than the energies' moved an energy of adsorption by up to 0.007 eV (0.4%), a wider cell (where the site was the same) by 0.01 eV (0.6%), and more held layers by 0.05 eV (2.7%), where the percentages are of those energies' mean size. The clean slab has no moment in rev-vdW-DF2, but r²SCAN+rVV10 has a magnetic state that is 1 meV an atom lower, which isn't used.", "method": "Plane-wave PAW DFT. rev-vdW-DF2 made the structures and vibrations, from starts that learned potentials proposed, and r²SCAN+rVV10, optB88-vdW and RPBE are single points on those structures. optB88-vdW is close kin to rev-vdW-DF2, so their agreement shows little, and RPBE has no dispersion, so it binds large fragments too weakly. A star marks what is adsorbed. Each fragment is alone in its cell on a clean face, where a film that grows is crowded and rough. Energies are electronic, with no zero-point energy unless they say so. The slab is Al32Ru32, with its lowest 32 atoms held, in a cell of 1.01 nm² by 22.5 Å, with a dipole correction. Its k-mesh is 2×2 shifted for structures and 3×3 for energies, which are extrapolated from a Gaussian smearing of 0.2 eV. Each energy had a search for lower electronic states. rev-vdW-DF2's also tested for a magnet, and the other methods have spin only where it found one. Free molecules and solids were relaxed in rev-vdW-DF2 too, in cells and meshes of their own, and each method has one cutoff for them and the slab. Atoms count as bonded within 1.22 times the sum of their covalent radii plus 0.1 Å, and hollows of different stacking aren't told apart. Wavenumbers are with the slab held still, so by the reduced mass the stretch of a bond to one of its atoms is too low, by up to about half where that atom is much the lighter.", "search": "The learned potential PET-MAD relaxed 112 starts, which were made by docking it at random sites. It then tried 96 changes to the lowest. Another learned potential relaxed 144 more starts. DFT relaxed 5 of the proposed structures.", "known_errors": ["Against 9 binding energies of H, O and small molecules on Ru, Rh and Ir, derived from measurements, the mean absolute error was 0.33 eV (29% of the mean size) in rev-vdW-DF2, 0.49 (43%) in r²SCAN+rVV10, 0.33 (29%) in optB88-vdW and 0.29 (25%) in RPBE. In rev-vdW-DF2, all of them were too strong. RPBE's error is mostly that of NH₃ and two alkanes, which it binds too weakly or not at all. In rev-vdW-DF2, 7 differences between them of over 0.2 eV (0.61 on average) were 25% off, and 100% had the right sign. So rev-vdW-DF2 missed our pass mark (0.2 eV and 25%, with differences under 50% off and 85% right in sign). Trends between faces are barely tested. No measured case had a halogen, a precursor or a large ligand, or was on Mo or a compound.", "A random 75 early fragments were searched again, about three times as hard and from another seed. In rev-vdW-DF2 that found a state over 0.1 eV lower (3% of a mean formation energy) in 6 of them, by at most 0.8 eV. The larger ones among them had had about 50 to 65 starts on PET-MAD, where later ones have 112."], "first_starts_that_became_something_else_on_PET-MAD": {"CH2CHCH* + CO*": 2}, "adsorption_energy_eV": {"reaction": "CH2CHCHCO(g) → CH2CHCHCO*", "rev-vdW-DF2": -2.82, "r²SCAN+rVV10": -3.21, "optB88-vdW": -2.66, "RPBE": -1.33, "range": "1.88 eV, 75% of their mean size (0.55 eV without RPBE)", "signs": "agree"}, "formation_energy_eV": {"reaction": "4 CH4(g) + H2O(g) → CH2CHCHCO* + 7 H2(g)", "rev-vdW-DF2": 3.6, "r²SCAN+rVV10": 3.96, "optB88-vdW": 3.65, "RPBE": 5.39, "range": "1.79 eV, 43% of their mean size (0.36 eV without RPBE)", "signs": "agree"}, "desorption": {"about": "Whole, by detailed balance with an ideal gas, assuming that every collision sticks with no barrier, on 15 sites a nm². It may react sooner. The adsorbate's atoms vibrate harmonically on a rigid slab, with imaginary modes and those under 50 cm⁻¹ raised to that, which understates the entropy of what is loosely bound.", "°C": [200, 300, 400], "rev-vdW-DF2_zero_point_change_on_adsorbing_eV": 0.02, "free_energy_of_adsorption_at_10_Pa_eV": {"rev-vdW-DF2": [-1.34, -1.03, -0.72], "r²SCAN+rVV10": [-1.73, -1.42, -1.11], "optB88-vdW": [-1.17, -0.86, -0.55], "RPBE": [0.15, 0.46, 0.77]}, "log10_rate_constant_per_s": {"rev-vdW-DF2": [-10.3, -5.1, -1.4], "r²SCAN+rVV10": [-14.4, -8.5, -4.4], "optB88-vdW": [-8.5, -3.6, -0.2], "RPBE": [5.6, 8.0, 9.7], "range": [20.0, 16.5, 14.1], "range_without_RPBE": [5.9, 4.9, 4.2]}}, "in_rev-vdW-DF2": {"bonded": "C to 1 Al and 1 Ru; C to 1 Ru (×2); C to 1 Al and 2 Ru; O to 1 Al", "bonds_to_the_slab_Å": {"C1–Ru(s)": [2.29], "C1–Al(s)": [2.51], "C4–Ru(s)": [2.19], "C6–Ru(s)": [2.2], "C8–Ru(s)": [2.04, 2.19], "C8–Al(s)": [2.3], "O9–Al(s)": [1.88]}, "own_bonds_Å": {"C1–H2": 1.1, "C1–H3": 1.13, "C1–C4": 1.45, "C4–H5": 1.1, "C4–C6": 1.42, "C6–H7": 1.09, "C6–C8": 1.46, "C8–O9": 1.34}, "bader_charge_e": -1.26, "bader_charges_e": {"C1": -0.33, "H2": 0.06, "H3": 0.02, "C4": -0.08, "H5": 0.05, "C6": -0.1, "H7": 0.05, "C8": 0.3, "O9": -1.23}, "work_function_eV": {"clean": 4.91, "with_it": 4.6}, "d_band_centre_of_the_bonded_atoms_when_clean_eV": -0.83, "largest_move_of_a_slab_atom_Å": 0.28, "wavenumbers_cm-1": "136 149 179 207 301 347 364 388 454 572 682 754 863 907 928 977 1000 1064 1170 1213 1325 1349 1402 2675 2979 3024 3033", "poses_and_their_eV_above_it_on_the_structures_mesh": [["C to 1 Al and 1 Ru; C to 1 Ru (×2); C to 1 Al and 2 Ru; O to 1 Al", 0.0], ["C to 1 Al and 1 Ru; C to 1 Ru (×2); C to 1 Al and 2 Ru; O to 1 Al", 0.05], ["C to 1 Ru (×3); C to 1 Al and 2 Ru; O to 1 Al", 0.06], ["C to 1 Ru (×2); C to 1 Al and 1 Ru; C to 2 Ru; O to 1 Al", 0.08], ["C to 1 Ru (×3); C to 1 Al and 2 Ru; O to 1 Al and 1 Ru", 0.18]], "structure_Å": "C1 0.00 0.00 1.92; H2 -0.99 0.31 2.29; H3 0.75 0.82 2.09; C4 0.49 -1.30 2.31; H5 1.52 -1.39 2.68; C6 -0.26 -2.50 2.18; H7 0.22 -3.45 2.47; C8 -1.56 -2.50 1.51; O9 -2.57 -1.72 1.89; Al(s) -1.16 0.99 -0.07; Ru(s) -0.09 -1.52 0.21; Al(s) -2.96 -1.36 0.09; Ru(s) -1.93 -3.87 0.04"}, "run_times": ["a search for a fragment's poses with the learned potential PET-MAD (73 atoms): 412 s on 16 vCPUs (Intel Xeon).", "relaxations with a learned potential, and not DFT (73 atoms): 18 s on one shared H100.", "rev-vdW-DF2 relaxation of a slab, 6 runs (64 to 73 atoms): 22 to 164 s each on 16 vCPUs (AMD EPYC, Intel Xeon).", "rev-vdW-DF2 single point on a slab, with a search for lower electronic states, 4 runs (64 to 73 atoms): 40 to 566 s each on 16 vCPUs (AMD EPYC, Intel Xeon).", "r²SCAN+rVV10 single point on a slab, with a search for lower electronic states, 2 runs (64 to 73 atoms): 60 to 82 s each on 16 vCPUs (AMD EPYC).", "optB88-vdW single point on a slab, with a search for lower electronic states, 2 runs (64 to 73 atoms): 37 to 61 s each on 16 vCPUs (AMD EPYC, Intel Xeon).", "RPBE single point on a slab, with a search for lower electronic states, 2 runs (64 to 73 atoms): 22 to 40 s each on 16 vCPUs (AMD EPYC, Intel Xeon).", "rev-vdW-DF2 force constants of an adsorbate by finite differences in the DFT code, 2 runs (73 atoms): 389 s each on 16 vCPUs (Intel Xeon)."]}